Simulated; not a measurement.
{"series": "Si in place of the X (X is the site's own atom), at the dangling bond that H160 leaves in a stack of Si₃N₄ on the polar faces of Al₀.₂₅Ga₀.₇₅N, and in stacks of the same bonding, by the channel's share of Al", "what_changes": "the channel's share of Al", "about": "These values are gathered from the members' own records, and the series may have further members that aren't given here. A pair of members is compared in the methods that have both. The methods disagree on it if two put it in opposite orders, each by more than any stated margin, and it's otherwise too close to tell if one is within that margin. Signs are counted likewise. A percentage is null where the mean size is within the margin. Agreement between methods doesn't show that they're right.", "quantities": [{"quantity": "the energy that passivation takes up, in eV, with atoms exchanged with their elements and the Fermi level at mid-gap in the material that each member names", "methods_and_checks": [{"for": ["0%: a dangling bond on Ga, backed by three N, with GaN"], "about": "Plane-wave PAW DFT, with waves that fade out about a cutoff of 510 eV and end at 561, the one k-point (¼, ¼, ¼) and 0.01 eV of Gaussian smearing. The meta-GGA r²SCAN and the screened hybrid HSE06 each relaxed all the atoms, at a fixed lattice. The learned potential PET-MAD proposed the forms. Each defect is in its lowest held charge, and a group such as OH is whole unless a note says otherwise. A layer's band edges are calculated apart, in the same functional on a k-mesh, and lined up by the potential at its inner atoms. They are the bulk material's, and lack a thin layer's confinement, though a monolayer's are those of the lone sheet. A crystal's have r²SCAN's shift from spin–orbit coupling, which nothing else has, and a glass's lie in the tails of its bands. Against 10 measured activation energies of H₂'s reaction with dangling bonds and of the H's loss, with zero-point terms, HSE06 was 0.35 eV off on average (16% of their size). That missed our marks, but beat predicting no change between like cases. The others' mean misses were: HISS 0.36 eV (17%), r²SCAN 0.39 eV (18%). At the Si and Ge of a channel, its barriers counted from H₂ in the gas were on average 0.33 eV too low (21%), and its energies to free an H atom 0.48 eV too high (18%). Some of the measured barriers count from H₂ dissolved in the oxide, which could move that first error by 0.1 eV (6%) either way. Those are all in Si, SiGe, SiC or SiO₂, and no other material's, passivant's or step's energy was checked. r²SCAN's anharmonic X–H stretches were on average 2.6% from 12 measured ones, some of them on free surfaces. That failed our check, as it did no better between like cases than predicting no change. Against 10 measured levels of dangling bonds at Si and SiC under SiO₂, HSE06 was 0.58 eV off on average (28% of the gap). That failed our check, as it did no better between like cases than predicting no change. On Si its +1/0 levels were on average 0.31 eV too low (28%), and its 0/−1 levels 0.13 eV too high (12%). On SiC those of a C adatom over a second-layer C, which may not be the measured centre, were 2.01 eV too high (62%). On the hollow site, which was tried afterwards, its +1/0 level was 0.43 eV too low (13%), and its 0/−1 level 0.92 eV too high (28%). Against 46 measured levels of main-group defects in bulk crystals, placed in the middle of such stacks' channels, HSE06 gave a value for 43, and was 0.13 eV off on average (7% of the gap). That missed our marks, but beat predicting no change between like cases. Against 24 measured levels of transition metals placed likewise, HSE06 was 0.18 eV off on average (13% of the gap). That passed our check. Against 9 measured levels in insulators, which are less surely assigned, HSE06 gave a value for 7, and was 0.54 eV off on average (8% of the insulator's calculated gap), mostly too low. That missed our marks, but beat predicting no change between like cases. Against 36 measured valence offsets at insulators, HSE06 was 0.73 eV off on average (36% of their size), mostly too low. That missed our marks, but beat predicting no change between like cases. HSE06's isotropic hyperfine couplings were a median of 22% from 9 measured ones. That missed our marks, but beat predicting no change between like cases. For Si₃N₄ on the polar faces of GaN, the HSE06 barrier for holes from amorphous Si₃N₄ into GaN, at its (0001) face, is 0.10 eV (23%) over the median of 4 laboratories' measurements, which span 1.6 eV. For Si₃N₄ on the polar faces of GaN, the HSE06 barrier for holes from GaN into amorphous Si₃N₄, at its (000-1) face, is 0.51 eV (11% of the latter layer's calculated gap) under the median of 2 laboratories' measurements. At the nitride's K centre (a dangling bond on Si with three N behind it), HSE06 had the neutral's spin on that Si, as measured, at 6 of 6 sites, and the measured negative U at 2 of 6 sites (with no value at 1). The mean of its two levels was 1.22 eV too low (27% of the gap). This is no independent check. "}, {"for": ["25%: a dangling bond on Ga, backed by three N, with Al₀.₂₅Ga₀.₇₅N"], "about": "Plane-wave PAW DFT, with waves that fade out about a cutoff of 510 eV and end at 561, the one k-point (¼, ¼, ¼) and 0.01 eV of Gaussian smearing. The meta-GGA r²SCAN and the screened hybrid HSE06 each relaxed all the atoms, at a fixed lattice. The learned potential PET-MAD proposed the forms. Each defect is in its lowest held charge, and a group such as OH is whole unless a note says otherwise. A layer's band edges are calculated apart, in the same functional on a k-mesh, and lined up by the potential at its inner atoms. They are the bulk material's, and lack a thin layer's confinement, though a monolayer's are those of the lone sheet. A crystal's have r²SCAN's shift from spin–orbit coupling, which nothing else has, and a glass's lie in the tails of its bands. Against 10 measured activation energies of H₂'s reaction with dangling bonds and of the H's loss, with zero-point terms, HSE06 was 0.35 eV off on average (16% of their size). That missed our marks, but beat predicting no change between like cases. The others' mean misses were: HISS 0.36 eV (17%), r²SCAN 0.39 eV (18%). At the Si and Ge of a channel, its barriers counted from H₂ in the gas were on average 0.33 eV too low (21%), and its energies to free an H atom 0.48 eV too high (18%). Some of the measured barriers count from H₂ dissolved in the oxide, which could move that first error by 0.1 eV (6%) either way. Those are all in Si, SiGe, SiC or SiO₂, and no other material's, passivant's or step's energy was checked. r²SCAN's anharmonic X–H stretches were on average 2.6% from 12 measured ones, some of them on free surfaces. That failed our check, as it did no better between like cases than predicting no change. Against 10 measured levels of dangling bonds at Si and SiC under SiO₂, HSE06 was 0.58 eV off on average (28% of the gap). That failed our check, as it did no better between like cases than predicting no change. On Si its +1/0 levels were on average 0.31 eV too low (28%), and its 0/−1 levels 0.13 eV too high (12%). On SiC those of a C adatom over a second-layer C, which may not be the measured centre, were 2.01 eV too high (62%). On the hollow site, which was tried afterwards, its +1/0 level was 0.43 eV too low (13%), and its 0/−1 level 0.92 eV too high (28%). Against 46 measured levels of main-group defects in bulk crystals, placed in the middle of such stacks' channels, HSE06 gave a value for 43, and was 0.13 eV off on average (7% of the gap). That missed our marks, but beat predicting no change between like cases. Against 24 measured levels of transition metals placed likewise, HSE06 was 0.18 eV off on average (13% of the gap). That passed our check. Against 9 measured levels in insulators, which are less surely assigned, HSE06 gave a value for 7, and was 0.54 eV off on average (8% of the insulator's calculated gap), mostly too low. That missed our marks, but beat predicting no change between like cases. Against 36 measured valence offsets at insulators, HSE06 was 0.73 eV off on average (36% of their size), mostly too low. That missed our marks, but beat predicting no change between like cases. HSE06's isotropic hyperfine couplings were a median of 22% from 9 measured ones. That missed our marks, but beat predicting no change between like cases. For Si₃N₄ on the polar faces of Al₀.₂₅Ga₀.₇₅N, the HSE06 barrier for holes from Al₀.₂₅Ga₀.₇₅N into amorphous Si₃N₄, at its (0001) face, is 0.83 eV (19% of the latter layer's calculated gap) under one laboratory's measurement. For Si₃N₄ on the polar faces of Al₀.₂₅Ga₀.₇₅N, the HSE06 barrier for electrons from Al₀.₂₅Ga₀.₇₅N into amorphous Si₃N₄, at its (0001) face, is 0.70 eV (94%) over one laboratory's measurement. At the nitride's K centre (a dangling bond on Si with three N behind it), HSE06 had the neutral's spin on that Si, as measured, at 6 of 6 sites, and the measured negative U at 2 of 6 sites (with no value at 1). The mean of its two levels was 1.22 eV too low (27% of the gap). This is no independent check. "}], "members": [{"member": "0%: a dangling bond on Ga, backed by three N, with GaN", "note": "At mid-gap HSE06 has the charge +1 when bare, and +2 with the passivant. Bare: In HSE06's charge −1 every held start rebonded, so that the defect left the site at which it was made, or spread into the glass. A level to a charge that stayed includes that rearrangement, which needn't be undone when the carrier returns. With the passivant: In HSE06's charge +2 every held start rebonded, so that the defect left the site at which it was made, or spread into the glass. A level to a charge that stayed includes that rearrangement, which needn't be undone when the carrier returns. With the passivant: In r²SCAN charge +2 lies 0.12 eV lower, by its relaxation alone, once the defect has moved to a site nearby, which r²SCAN's values leave out and the other functionals' include. So its levels and U with that charge don't compare with theirs.", "HSE06": -0.55, "HISS": -0.5, "r²SCAN": -0.27}, {"member": "25%: a dangling bond on Ga, backed by three N, with Al₀.₂₅Ga₀.₇₅N", "note": "At mid-gap HSE06 has the charge +1 when bare, and +2 with the passivant. Bare: In HSE06's charge −1 every held start rebonded, so that the defect left the site at which it was made, or spread into the glass. A level to a charge that stayed includes that rearrangement, which needn't be undone when the carrier returns. With the passivant: In HSE06's charge +2 every held start rebonded, so that the defect left the site at which it was made, or spread into the glass. A level to a charge that stayed includes that rearrangement, which needn't be undone when the carrier returns."}]}, {"quantity": "the level +2/+1 with the passivant, in eV over the valence edge of the material that each member names", "methods_and_checks": [{"for": ["0%: a dangling bond on Ga, backed by three N, with GaN"], "about": "Plane-wave PAW DFT, with waves that fade out about a cutoff of 510 eV and end at 561, the one k-point (¼, ¼, ¼) and 0.01 eV of Gaussian smearing. The meta-GGA r²SCAN and the screened hybrid HSE06 each relaxed all the atoms, at a fixed lattice. The learned potential PET-MAD proposed the forms. Each defect is in its lowest held charge, and a group such as OH is whole unless a note says otherwise. A layer's band edges are calculated apart, in the same functional on a k-mesh, and lined up by the potential at its inner atoms. They are the bulk material's, and lack a thin layer's confinement, though a monolayer's are those of the lone sheet. A crystal's have r²SCAN's shift from spin–orbit coupling, which nothing else has, and a glass's lie in the tails of its bands. Against 10 measured activation energies of H₂'s reaction with dangling bonds and of the H's loss, with zero-point terms, HSE06 was 0.35 eV off on average (16% of their size). That missed our marks, but beat predicting no change between like cases. The others' mean misses were: HISS 0.36 eV (17%), r²SCAN 0.39 eV (18%). At the Si and Ge of a channel, its barriers counted from H₂ in the gas were on average 0.33 eV too low (21%), and its energies to free an H atom 0.48 eV too high (18%). Some of the measured barriers count from H₂ dissolved in the oxide, which could move that first error by 0.1 eV (6%) either way. Those are all in Si, SiGe, SiC or SiO₂, and no other material's, passivant's or step's energy was checked. r²SCAN's anharmonic X–H stretches were on average 2.6% from 12 measured ones, some of them on free surfaces. That failed our check, as it did no better between like cases than predicting no change. Against 10 measured levels of dangling bonds at Si and SiC under SiO₂, HSE06 was 0.58 eV off on average (28% of the gap). That failed our check, as it did no better between like cases than predicting no change. On Si its +1/0 levels were on average 0.31 eV too low (28%), and its 0/−1 levels 0.13 eV too high (12%). On SiC those of a C adatom over a second-layer C, which may not be the measured centre, were 2.01 eV too high (62%). On the hollow site, which was tried afterwards, its +1/0 level was 0.43 eV too low (13%), and its 0/−1 level 0.92 eV too high (28%). Against 46 measured levels of main-group defects in bulk crystals, placed in the middle of such stacks' channels, HSE06 gave a value for 43, and was 0.13 eV off on average (7% of the gap). That missed our marks, but beat predicting no change between like cases. Against 24 measured levels of transition metals placed likewise, HSE06 was 0.18 eV off on average (13% of the gap). That passed our check. Against 9 measured levels in insulators, which are less surely assigned, HSE06 gave a value for 7, and was 0.54 eV off on average (8% of the insulator's calculated gap), mostly too low. That missed our marks, but beat predicting no change between like cases. Against 36 measured valence offsets at insulators, HSE06 was 0.73 eV off on average (36% of their size), mostly too low. That missed our marks, but beat predicting no change between like cases. HSE06's isotropic hyperfine couplings were a median of 22% from 9 measured ones. That missed our marks, but beat predicting no change between like cases. For Si₃N₄ on the polar faces of GaN, the HSE06 barrier for holes from amorphous Si₃N₄ into GaN, at its (0001) face, is 0.10 eV (23%) over the median of 4 laboratories' measurements, which span 1.6 eV. For Si₃N₄ on the polar faces of GaN, the HSE06 barrier for holes from GaN into amorphous Si₃N₄, at its (000-1) face, is 0.51 eV (11% of the latter layer's calculated gap) under the median of 2 laboratories' measurements. At the nitride's K centre (a dangling bond on Si with three N behind it), HSE06 had the neutral's spin on that Si, as measured, at 6 of 6 sites, and the measured negative U at 2 of 6 sites (with no value at 1). The mean of its two levels was 1.22 eV too low (27% of the gap). This is no independent check. "}, {"for": ["25%: a dangling bond on Ga, backed by three N, with Al₀.₂₅Ga₀.₇₅N"], "about": "Plane-wave PAW DFT, with waves that fade out about a cutoff of 510 eV and end at 561, the one k-point (¼, ¼, ¼) and 0.01 eV of Gaussian smearing. The meta-GGA r²SCAN and the screened hybrid HSE06 each relaxed all the atoms, at a fixed lattice. The learned potential PET-MAD proposed the forms. Each defect is in its lowest held charge, and a group such as OH is whole unless a note says otherwise. A layer's band edges are calculated apart, in the same functional on a k-mesh, and lined up by the potential at its inner atoms. They are the bulk material's, and lack a thin layer's confinement, though a monolayer's are those of the lone sheet. A crystal's have r²SCAN's shift from spin–orbit coupling, which nothing else has, and a glass's lie in the tails of its bands. Against 10 measured activation energies of H₂'s reaction with dangling bonds and of the H's loss, with zero-point terms, HSE06 was 0.35 eV off on average (16% of their size). That missed our marks, but beat predicting no change between like cases. The others' mean misses were: HISS 0.36 eV (17%), r²SCAN 0.39 eV (18%). At the Si and Ge of a channel, its barriers counted from H₂ in the gas were on average 0.33 eV too low (21%), and its energies to free an H atom 0.48 eV too high (18%). Some of the measured barriers count from H₂ dissolved in the oxide, which could move that first error by 0.1 eV (6%) either way. Those are all in Si, SiGe, SiC or SiO₂, and no other material's, passivant's or step's energy was checked. r²SCAN's anharmonic X–H stretches were on average 2.6% from 12 measured ones, some of them on free surfaces. That failed our check, as it did no better between like cases than predicting no change. Against 10 measured levels of dangling bonds at Si and SiC under SiO₂, HSE06 was 0.58 eV off on average (28% of the gap). That failed our check, as it did no better between like cases than predicting no change. On Si its +1/0 levels were on average 0.31 eV too low (28%), and its 0/−1 levels 0.13 eV too high (12%). On SiC those of a C adatom over a second-layer C, which may not be the measured centre, were 2.01 eV too high (62%). On the hollow site, which was tried afterwards, its +1/0 level was 0.43 eV too low (13%), and its 0/−1 level 0.92 eV too high (28%). Against 46 measured levels of main-group defects in bulk crystals, placed in the middle of such stacks' channels, HSE06 gave a value for 43, and was 0.13 eV off on average (7% of the gap). That missed our marks, but beat predicting no change between like cases. Against 24 measured levels of transition metals placed likewise, HSE06 was 0.18 eV off on average (13% of the gap). That passed our check. Against 9 measured levels in insulators, which are less surely assigned, HSE06 gave a value for 7, and was 0.54 eV off on average (8% of the insulator's calculated gap), mostly too low. That missed our marks, but beat predicting no change between like cases. Against 36 measured valence offsets at insulators, HSE06 was 0.73 eV off on average (36% of their size), mostly too low. That missed our marks, but beat predicting no change between like cases. HSE06's isotropic hyperfine couplings were a median of 22% from 9 measured ones. That missed our marks, but beat predicting no change between like cases. For Si₃N₄ on the polar faces of Al₀.₂₅Ga₀.₇₅N, the HSE06 barrier for holes from Al₀.₂₅Ga₀.₇₅N into amorphous Si₃N₄, at its (0001) face, is 0.83 eV (19% of the latter layer's calculated gap) under one laboratory's measurement. For Si₃N₄ on the polar faces of Al₀.₂₅Ga₀.₇₅N, the HSE06 barrier for electrons from Al₀.₂₅Ga₀.₇₅N into amorphous Si₃N₄, at its (0001) face, is 0.70 eV (94%) over one laboratory's measurement. At the nitride's K centre (a dangling bond on Si with three N behind it), HSE06 had the neutral's spin on that Si, as measured, at 6 of 6 sites, and the measured negative U at 2 of 6 sites (with no value at 1). The mean of its two levels was 1.22 eV too low (27% of the gap). This is no independent check. "}], "members": [{"member": "0%: a dangling bond on Ga, backed by three N, with GaN", "note": "Bare: In HSE06's charge −1 every held start rebonded, so that the defect left the site at which it was made, or spread into the glass. A level to a charge that stayed includes that rearrangement, which needn't be undone when the carrier returns. With the passivant: In HSE06's charge +2 every held start rebonded, so that the defect left the site at which it was made, or spread into the glass. A level to a charge that stayed includes that rearrangement, which needn't be undone when the carrier returns. With the passivant: In r²SCAN charge +2 lies 0.12 eV lower, by its relaxation alone, once the defect has moved to a site nearby, which r²SCAN's values leave out and the other functionals' include. So its levels and U with that charge don't compare with theirs.", "HSE06": 1.99, "HISS": 2.42, "TASK": 1.53, "r²SCAN": 1.13}, {"member": "25%: a dangling bond on Ga, backed by three N, with Al₀.₂₅Ga₀.₇₅N", "note": "Bare: In HSE06's charge −1 every held start rebonded, so that the defect left the site at which it was made, or spread into the glass. A level to a charge that stayed includes that rearrangement, which needn't be undone when the carrier returns. With the passivant: In HSE06's charge +2 every held start rebonded, so that the defect left the site at which it was made, or spread into the glass. A level to a charge that stayed includes that rearrangement, which needn't be undone when the carrier returns.", "HSE06": 2.37, "HISS": 2.81, "TASK": 1.9, "r²SCAN": 1.63}], "agreement": {"margin": 0.05, "HISS against HSE06": {"on_each_member's_sign": {"agree": 2, "disagree": 0}, "on_each_pair's_order": {"agree": 1, "disagree": 0}, "mean_difference": 0.435, "mean_absolute_difference_as_percent_of_the_mean_size": 20.0, "mean_absolute_difference_in_changes_between_members_as_percent_of_their_mean_size": 2.6}, "TASK against HSE06": {"on_each_member's_sign": {"agree": 2, "disagree": 0}, "on_each_pair's_order": {"agree": 1, "disagree": 0}, "mean_difference": -0.465, "mean_absolute_difference_as_percent_of_the_mean_size": 21.3, "mean_absolute_difference_in_changes_between_members_as_percent_of_their_mean_size": 2.6}, "r²SCAN against HSE06": {"on_each_member's_sign": {"agree": 2, "disagree": 0}, "on_each_pair's_order": {"agree": 1, "disagree": 0}, "mean_difference": -0.8, "mean_absolute_difference_as_percent_of_the_mean_size": 36.7, "mean_absolute_difference_in_changes_between_members_as_percent_of_their_mean_size": 31.6}}}, {"quantity": "the level +1/0 with the passivant, in eV over the valence edge of the material that each member names", "methods_and_checks": [{"for": ["0%: a dangling bond on Ga, backed by three N, with GaN"], "about": "Plane-wave PAW DFT, with waves that fade out about a cutoff of 510 eV and end at 561, the one k-point (¼, ¼, ¼) and 0.01 eV of Gaussian smearing. The meta-GGA r²SCAN and the screened hybrid HSE06 each relaxed all the atoms, at a fixed lattice. The learned potential PET-MAD proposed the forms. Each defect is in its lowest held charge, and a group such as OH is whole unless a note says otherwise. A layer's band edges are calculated apart, in the same functional on a k-mesh, and lined up by the potential at its inner atoms. They are the bulk material's, and lack a thin layer's confinement, though a monolayer's are those of the lone sheet. A crystal's have r²SCAN's shift from spin–orbit coupling, which nothing else has, and a glass's lie in the tails of its bands. Against 10 measured activation energies of H₂'s reaction with dangling bonds and of the H's loss, with zero-point terms, HSE06 was 0.35 eV off on average (16% of their size). That missed our marks, but beat predicting no change between like cases. The others' mean misses were: HISS 0.36 eV (17%), r²SCAN 0.39 eV (18%). At the Si and Ge of a channel, its barriers counted from H₂ in the gas were on average 0.33 eV too low (21%), and its energies to free an H atom 0.48 eV too high (18%). Some of the measured barriers count from H₂ dissolved in the oxide, which could move that first error by 0.1 eV (6%) either way. Those are all in Si, SiGe, SiC or SiO₂, and no other material's, passivant's or step's energy was checked. r²SCAN's anharmonic X–H stretches were on average 2.6% from 12 measured ones, some of them on free surfaces. That failed our check, as it did no better between like cases than predicting no change. Against 10 measured levels of dangling bonds at Si and SiC under SiO₂, HSE06 was 0.58 eV off on average (28% of the gap). That failed our check, as it did no better between like cases than predicting no change. On Si its +1/0 levels were on average 0.31 eV too low (28%), and its 0/−1 levels 0.13 eV too high (12%). On SiC those of a C adatom over a second-layer C, which may not be the measured centre, were 2.01 eV too high (62%). On the hollow site, which was tried afterwards, its +1/0 level was 0.43 eV too low (13%), and its 0/−1 level 0.92 eV too high (28%). Against 46 measured levels of main-group defects in bulk crystals, placed in the middle of such stacks' channels, HSE06 gave a value for 43, and was 0.13 eV off on average (7% of the gap). That missed our marks, but beat predicting no change between like cases. Against 24 measured levels of transition metals placed likewise, HSE06 was 0.18 eV off on average (13% of the gap). That passed our check. Against 9 measured levels in insulators, which are less surely assigned, HSE06 gave a value for 7, and was 0.54 eV off on average (8% of the insulator's calculated gap), mostly too low. That missed our marks, but beat predicting no change between like cases. Against 36 measured valence offsets at insulators, HSE06 was 0.73 eV off on average (36% of their size), mostly too low. That missed our marks, but beat predicting no change between like cases. HSE06's isotropic hyperfine couplings were a median of 22% from 9 measured ones. That missed our marks, but beat predicting no change between like cases. For Si₃N₄ on the polar faces of GaN, the HSE06 barrier for holes from amorphous Si₃N₄ into GaN, at its (0001) face, is 0.10 eV (23%) over the median of 4 laboratories' measurements, which span 1.6 eV. For Si₃N₄ on the polar faces of GaN, the HSE06 barrier for holes from GaN into amorphous Si₃N₄, at its (000-1) face, is 0.51 eV (11% of the latter layer's calculated gap) under the median of 2 laboratories' measurements. At the nitride's K centre (a dangling bond on Si with three N behind it), HSE06 had the neutral's spin on that Si, as measured, at 6 of 6 sites, and the measured negative U at 2 of 6 sites (with no value at 1). The mean of its two levels was 1.22 eV too low (27% of the gap). This is no independent check. "}, {"for": ["25%: a dangling bond on Ga, backed by three N, with Al₀.₂₅Ga₀.₇₅N"], "about": "Plane-wave PAW DFT, with waves that fade out about a cutoff of 510 eV and end at 561, the one k-point (¼, ¼, ¼) and 0.01 eV of Gaussian smearing. The meta-GGA r²SCAN and the screened hybrid HSE06 each relaxed all the atoms, at a fixed lattice. The learned potential PET-MAD proposed the forms. Each defect is in its lowest held charge, and a group such as OH is whole unless a note says otherwise. A layer's band edges are calculated apart, in the same functional on a k-mesh, and lined up by the potential at its inner atoms. They are the bulk material's, and lack a thin layer's confinement, though a monolayer's are those of the lone sheet. A crystal's have r²SCAN's shift from spin–orbit coupling, which nothing else has, and a glass's lie in the tails of its bands. Against 10 measured activation energies of H₂'s reaction with dangling bonds and of the H's loss, with zero-point terms, HSE06 was 0.35 eV off on average (16% of their size). That missed our marks, but beat predicting no change between like cases. The others' mean misses were: HISS 0.36 eV (17%), r²SCAN 0.39 eV (18%). At the Si and Ge of a channel, its barriers counted from H₂ in the gas were on average 0.33 eV too low (21%), and its energies to free an H atom 0.48 eV too high (18%). Some of the measured barriers count from H₂ dissolved in the oxide, which could move that first error by 0.1 eV (6%) either way. Those are all in Si, SiGe, SiC or SiO₂, and no other material's, passivant's or step's energy was checked. r²SCAN's anharmonic X–H stretches were on average 2.6% from 12 measured ones, some of them on free surfaces. That failed our check, as it did no better between like cases than predicting no change. Against 10 measured levels of dangling bonds at Si and SiC under SiO₂, HSE06 was 0.58 eV off on average (28% of the gap). That failed our check, as it did no better between like cases than predicting no change. On Si its +1/0 levels were on average 0.31 eV too low (28%), and its 0/−1 levels 0.13 eV too high (12%). On SiC those of a C adatom over a second-layer C, which may not be the measured centre, were 2.01 eV too high (62%). On the hollow site, which was tried afterwards, its +1/0 level was 0.43 eV too low (13%), and its 0/−1 level 0.92 eV too high (28%). Against 46 measured levels of main-group defects in bulk crystals, placed in the middle of such stacks' channels, HSE06 gave a value for 43, and was 0.13 eV off on average (7% of the gap). That missed our marks, but beat predicting no change between like cases. Against 24 measured levels of transition metals placed likewise, HSE06 was 0.18 eV off on average (13% of the gap). That passed our check. Against 9 measured levels in insulators, which are less surely assigned, HSE06 gave a value for 7, and was 0.54 eV off on average (8% of the insulator's calculated gap), mostly too low. That missed our marks, but beat predicting no change between like cases. Against 36 measured valence offsets at insulators, HSE06 was 0.73 eV off on average (36% of their size), mostly too low. That missed our marks, but beat predicting no change between like cases. HSE06's isotropic hyperfine couplings were a median of 22% from 9 measured ones. That missed our marks, but beat predicting no change between like cases. For Si₃N₄ on the polar faces of Al₀.₂₅Ga₀.₇₅N, the HSE06 barrier for holes from Al₀.₂₅Ga₀.₇₅N into amorphous Si₃N₄, at its (0001) face, is 0.83 eV (19% of the latter layer's calculated gap) under one laboratory's measurement. For Si₃N₄ on the polar faces of Al₀.₂₅Ga₀.₇₅N, the HSE06 barrier for electrons from Al₀.₂₅Ga₀.₇₅N into amorphous Si₃N₄, at its (0001) face, is 0.70 eV (94%) over one laboratory's measurement. At the nitride's K centre (a dangling bond on Si with three N behind it), HSE06 had the neutral's spin on that Si, as measured, at 6 of 6 sites, and the measured negative U at 2 of 6 sites (with no value at 1). The mean of its two levels was 1.22 eV too low (27% of the gap). This is no independent check. "}], "members": [{"member": "0%: a dangling bond on Ga, backed by three N, with GaN", "note": "Bare: In HSE06's charge −1 every held start rebonded, so that the defect left the site at which it was made, or spread into the glass. A level to a charge that stayed includes that rearrangement, which needn't be undone when the carrier returns. With the passivant: In HSE06's charge +2 every held start rebonded, so that the defect left the site at which it was made, or spread into the glass. A level to a charge that stayed includes that rearrangement, which needn't be undone when the carrier returns. With the passivant: In r²SCAN charge +2 lies 0.12 eV lower, by its relaxation alone, once the defect has moved to a site nearby, which r²SCAN's values leave out and the other functionals' include. So its levels and U with that charge don't compare with theirs.", "HSE06": 2.31, "HISS": 2.92, "TASK": 1.99, "r²SCAN": 1.74}, {"member": "25%: a dangling bond on Ga, backed by three N, with Al₀.₂₅Ga₀.₇₅N", "note": "Bare: In HSE06's charge −1 every held start rebonded, so that the defect left the site at which it was made, or spread into the glass. A level to a charge that stayed includes that rearrangement, which needn't be undone when the carrier returns. With the passivant: In HSE06's charge +2 every held start rebonded, so that the defect left the site at which it was made, or spread into the glass. A level to a charge that stayed includes that rearrangement, which needn't be undone when the carrier returns.", "HSE06": 2.55, "HISS": 3.18, "TASK": 2.24, "r²SCAN": 1.97}], "agreement": {"margin": 0.05, "HISS against HSE06": {"on_each_member's_sign": {"agree": 2, "disagree": 0}, "on_each_pair's_order": {"agree": 1, "disagree": 0}, "mean_difference": 0.62, "mean_absolute_difference_as_percent_of_the_mean_size": 25.5, "mean_absolute_difference_in_changes_between_members_as_percent_of_their_mean_size": 8.3}, "TASK against HSE06": {"on_each_member's_sign": {"agree": 2, "disagree": 0}, "on_each_pair's_order": {"agree": 1, "disagree": 0}, "mean_difference": -0.315, "mean_absolute_difference_as_percent_of_the_mean_size": 13.0, "mean_absolute_difference_in_changes_between_members_as_percent_of_their_mean_size": 4.2}, "r²SCAN against HSE06": {"on_each_member's_sign": {"agree": 2, "disagree": 0}, "on_each_pair's_order": {"agree": 1, "disagree": 0}, "mean_difference": -0.575, "mean_absolute_difference_as_percent_of_the_mean_size": 23.7, "mean_absolute_difference_in_changes_between_members_as_percent_of_their_mean_size": 4.2}}}]}